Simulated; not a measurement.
{"material": "amorphous Ge₁₆Sn₁₂Se₇₂", "nominal_atomic_percent": {"Ge": 16.0, "Se": 72.0, "Sn": 12.0}, "how_its_cells_were_made": "A learned potential (a NEP) cooled 6 melts of about 100 atoms (starting temperature 1200 K) at 0.7 K/ps, under 0.3 GPa, and another, PET-MAD, annealed them. VASP, in r²SCAN+rVV10 without spin, then relaxed each glass's atoms and volume at 0 K. The melts were cooled under a load, which was chosen to bring six trial glasses near their measured densities. So fast a quench leaves more disorder than a real glass has, and the composition may really crystallise or unmix.", "cell": "Number 2 of 6. One cell's values scatter about the glass's.", "atoms_in_the_cell": {"Ge": 16, "Se": 72, "Sn": 12}, "structure": {"method": "A learned potential's quench, last relaxed in r²SCAN+rVV10 by our DFT code.", "cubic_cell_side_angstrom": 14.546, "positions_angstrom": {"Ge": [[2.6, 9.05, 6.25], [5.71, 4.61, 5.61], [8.59, 6.06, 12.56], [7.59, 10.81, 7.44], [7.72, 13.5, 12.95], [13.94, 0.01, 1.62], [0.24, 7.5, 1.44], [11.77, 5.4, 2.96], [2.39, 0.43, 3.85], [9.11, 3.99, 0.7], [4.02, 11.92, 8.0], [14.05, 13.94, 12.53], [2.81, 8.47, 13.82], [5.59, 8.04, 12.7], [0.07, 5.52, 9.92], [13.94, 8.64, 8.14]], "Se": [[1.38, 2.66, 0.35], [3.42, 0.23, 5.98], [2.79, 10.7, 4.57], [8.2, 1.27, 12.68], [6.82, 6.75, 11.11], [8.53, 1.94, 1.76], [4.49, 6.9, 14.49], [2.17, 13.05, 6.98], [5.62, 0.56, 2.79], [13.57, 0.43, 6.64], [12.64, 10.92, 13.51], [0.06, 4.15, 6.6], [12.3, 14.41, 8.56], [10.32, 8.66, 11.15], [9.5, 5.71, 2.3], [3.66, 14.03, 2.07], [11.83, 13.62, 2.07], [11.93, 6.95, 4.74], [0.59, 7.77, 6.26], [14.09, 9.65, 2.16], [11.92, 3.26, 3.86], [0.69, 13.46, 14.54], [8.5, 12.62, 10.94], [10.14, 7.73, 13.29], [13.15, 5.82, 1.07], [10.13, 3.34, 7.36], [0.3, 13.93, 3.76], [9.58, 12.04, 8.09], [8.78, 12.49, 0.26], [8.33, 13.54, 4.53], [6.0, 4.99, 3.24], [8.33, 9.28, 5.79], [4.37, 7.62, 5.52], [2.12, 6.77, 2.68], [3.64, 8.87, 11.63], [13.08, 5.02, 8.16], [0.06, 7.89, 10.28], [11.89, 0.37, 12.79], [6.0, 3.51, 10.04], [13.66, 4.52, 11.84], [13.58, 11.8, 11.55], [2.98, 4.34, 11.6], [6.06, 8.97, 2.28], [5.49, 13.57, 13.74], [13.78, 2.36, 1.23], [2.35, 2.83, 3.68], [3.86, 0.53, 9.41], [4.59, 2.99, 14.5], [2.21, 4.59, 9.39], [11.63, 8.11, 7.79], [10.91, 3.9, 13.64], [0.56, 2.04, 7.42], [0.66, 7.55, 13.64], [3.53, 5.47, 6.08], [13.86, 11.02, 8.13], [11.67, 11.31, 4.78], [5.92, 12.29, 6.59], [4.11, 12.87, 10.19], [2.98, 9.81, 8.44], [7.95, 0.51, 8.67], [6.46, 11.25, 2.67], [5.7, 1.35, 10.77], [10.25, 0.3, 4.92], [7.26, 4.96, 14.17], [6.98, 9.78, 13.47], [7.35, 5.62, 6.9], [6.01, 2.31, 6.0], [9.82, 4.28, 11.6], [2.72, 10.35, 0.69], [6.8, 9.38, 9.13], [9.88, 9.63, 1.99], [0.82, 0.66, 11.05]], "Sn": [[7.55, 3.07, 7.98], [11.95, 9.12, 3.39], [8.78, 11.01, 3.91], [9.28, 3.24, 4.54], [8.16, 10.09, 11.21], [3.5, 8.99, 2.77], [4.6, 3.01, 2.51], [1.01, 2.88, 12.37], [6.49, 1.25, 0.11], [11.49, 10.58, 7.23], [10.14, 0.76, 7.52], [11.21, 12.94, 14.23]]}}, "density": {"method": "The volume that VASP's r²SCAN+rVV10 gave after the learned potential's quench.", "known_error": "It was about 4% under the measured density in 32 chalcogenide glasses and films.", "g_per_cm3": 4.46}, "thermal_conductivity": {"method": "Calculated by the harmonic theory of Allen and Feldman, in r²SCAN+rVV10 without spin, by our plane-wave PAW DFT code. That relaxed the cell's atoms again at its volume, to 0.003 eV/Å, and found its force constants by perturbation theory, at 300 eV and Γ. They were interpolated to 4×4×4 wavevectors, with the long-ranged forces of the Born charges. A mode's diffusivity sums its couplings to the others by the heat flux, and we gave that sum's delta function a Gaussian's standard deviation of 0.37 meV, which is four spacings of the lower half of the modes. The modes have Bose–Einstein statistics, and the structure is frozen at every temperature. Anharmonicity, the long free paths of sound waves, any electrons' heat and a film's interfaces are left out.", "known_error": "It usually reads low, and it failed its check on changes. For about 35 chalcogenide glasses and films at room temperature, it gave a median of about 0.75 of the measured value, and 0.6 to 1.15 for eight in ten. Most bulk selenides read about 0.7, as did Ge₂Sb₂Te₅, the best-measured film, while one laboratory's films and two Te-rich glasses mostly read high. It followed the changes among bulk Ge–Ga–Se glasses, but among like tellurides it did worse than assuming none. Other temperatures are unchecked, and many such glasses soften or crystallise below 600 K.", "at_300_k_w_per_m_k": 0.143, "along_x_y_and_z_at_300_k_w_per_m_k": [0.162, 0.124, 0.143], "by_temperature_w_per_m_k": {"100 K": 0.129, "150 K": 0.137, "200 K": 0.14, "250 K": 0.142, "300 K": 0.143, "400 K": 0.144, "500 K": 0.144, "600 K": 0.145}}, "dielectric_response": {"method": "Perturbation theory in r²SCAN+rVV10 by our DFT code, on one shifted k-point, with the ions' part from the harmonic modes at Γ. One soft mode can dominate that part in a cell.", "known_error": "These weren't checked against measurements, and defect levels in a quenched cell's gap can inflate them. In 99 chalcogenide cells the electronic constant was a median 6% above that of a method in VASP, and the static one 9%.", "electronic_dielectric_constant": 6.78, "static_dielectric_constant": 10.0, "mean_born_charges_e": {"Ge": 2.46, "Se": -1.02, "Sn": 2.84}}, "run_times": ["r²SCAN+rVV10 relaxation, perturbation theory with a field and Allen–Feldman sums in our DFT code (100 atoms): 1,195 s on 16 vCPUs (AMD EPYC)."]}